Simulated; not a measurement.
{"formula": "Sr2Ni3PtSn4", "space_group": "P-4m2", "property": "orbital make-up of the electronic states", "method": {"name": "r²SCAN, with Löwdin's projections of the states", "program": "our DFT code", "known_error": "In our tests on 61 crystals, our DFT code and VASP agreed within 0.05 eV on a centre and 1 point on a share nine times in ten, but another choice of orbitals often changes a share by 10 to 60% of itself, and typically moves a centre by 0.1 eV, or by 0.3 for an early metal's d and 0.7 for a metal's p."}, "notes": ["Our DFT code projects the states on free atoms' orbitals, made orthogonal by Löwdin's method, and our own script averages over energy, so counts and shares are approximate.", "A shell's centre is the mean energy of the middle 80% of its filled states, over all its element's atoms, and its marks are the means around their 10% and 90% points. Its count includes its share of the bonds, so a formally empty shell has one too.", "Energies are from the Fermi level, and states are counted down to −12 eV, or −17 for Sn 5s and Sn 5p. A shell may have gaps between its marks, so its centre is a mean and needn't be a level. Weight in a distant band can pull a mark far out, and the centre too.", "Densities of states are of both spins, and are converged to about 5%, except beside narrow peaks and in dips. Those at the Fermi level are averaged over about 0.1 eV, so beside a steep edge they take in its tail.", "The rest of the states lies in shells that aren't named, such as most elements' outer s, or in no orbital, as between the atoms. Most metals' empty p shells aren't projected on, so their neighbours' counts and shares take in part of that weight.", "The empty d shell of Sr is projected on for the shares, and not for the counts.", "The d shell of Sr is wide enough to take in part of the neighbours' states, so its weight at the Fermi level can be too high.", "These states are calculated without spin–orbit coupling, which would split Pt 5d and Sn 5p."], "values": {"filled_shells": {"Ni 3d": {"electrons_per_atom": 9.0, "centre_eV": -1.63, "lower_mark_eV": -2.6, "upper_mark_eV": -0.8}, "Pt 5d": {"electrons_per_atom": 9.2, "centre_eV": -3.47, "lower_mark_eV": -4.8, "upper_mark_eV": -1.7}, "Sn 5s": {"electrons_per_atom": 1.5, "centre_eV": -7.62, "lower_mark_eV": -9.5, "upper_mark_eV": -3.0}, "Sn 5p": {"electrons_per_atom": 3.1, "centre_eV": -2.89, "lower_mark_eV": -5.7, "upper_mark_eV": -0.5}}, "states_at_the_fermi_level_per_eV_per_atom": 0.52, "mean_states_per_eV_per_atom_in_ranges_from_the_fermi_level": {"−1.5 to 0 eV": 1.02, "−0.3 to 0 eV": 0.62, "0 to 0.3 eV": 0.48, "0 to 1.5 eV": 0.42}, "shares_at_the_fermi_level_percent": {"Sn 5p": 34, "Ni 3d": 33, "Sr 4d": 16, "Pt 5d": 7, "Sn 5s": 3, "the rest": 8}, "states_at_the_fermi_level_per_eV_per_atom_of_its_element": {"Sr 4d": 0.42, "Ni 3d": 0.56, "Pt 5d": 0.35, "Sn 5s": 0.037, "Sn 5p": 0.44}}, "structure": {"cell": {"a": 4.516, "c": 10.445}, "sites": [["Sr", "2g", 0, 0.5, 0.2455], ["Ni", "1a", 0, 0, 0], ["Ni", "2g", 0, 0.5, 0.6235], ["Pt", "1b", 0.5, 0.5, 0], ["Sn", "1c", 0.5, 0.5, 0.5], ["Sn", "1d", 0, 0, 0.5], ["Sn", "2g", 0, 0.5, 0.8701]], "relaxed_in": "r²SCAN", "starting_structure": "a calculated one from the Alexandria database"}, "ground_state": {"method": "r²SCAN", "program": "our DFT code", "energy_above_hull_meV_per_atom": 42, "magnetic_order": "none"}, "notes_on_the_results": {"notes": ["Within 1.5 eV of the Fermi level the density of states, per eV and atom and averaged over about 0.1 eV, is highest (3.49) at the lower end of that range. Within 1.5 eV of the Fermi level it is lowest (0.30) at the upper end of that range."]}, "run_times": {"this_property": ["Our DFT code, r²SCAN single point with density of states, 2 runs (10 atoms, 256 k-points, 1,575-point k-mesh for the density of states): 40 to 45 s each on 16 vCPUs (AMD EPYC).", "Of these, the runs added for the analysis of the shells (methods run: r²SCAN) used 12 vCPU-minutes.", "Of these, the runs added for the analysis of the Fermi level (methods run: r²SCAN) used 11 vCPU-minutes.", "A calculation may also rest on runs that weren't added for it."]}}